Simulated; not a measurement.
{"formula": "BiUSe4", "space_group": "C2/m", "property": "one free layer's structure and bands, and the energy to peel it off the crystal", "method": {"name": "r²SCAN+rVV10, with HSE06 for the gap that is marked so", "program": "dft", "known_error": "Layers with moments or a Hubbard U are all but untested against measurement, and in our tests of r²SCAN+rVV10 on others its exfoliation energies lay within the wide scatter of measurements for three crystals and 35% under the one measurement for a fourth, the gaps of 11 monolayers were on average a fifth narrower than tunnelling spectra give on a substrate (which itself narrows them), and the ionisation energies of three dichalcogenides were within 0.15 eV of the usual values on a substrate, so that with the narrow gaps their affinities came out 0.4 to 0.6 eV too large, while wide-gap BN's ionisation energy was 1.5 eV too small. Those tests were all without HSE06."}, "notes": ["The gap is called direct or indirect in the zone of the layer's magnetic cell.", "X lies along the layer's a, and Y along its b.", "The f electrons may fill other orbitals in each run in HSE06 or with spin–orbit coupling, which isn't checked, so those gaps are less sure.", "The layer's other figures leave out spin–orbit coupling.", "The free layer keeps the order of spins that it has within the crystal, and no other was tried.", "The shortest contact between the crystal's layers is Se–Se.", "The layer was relaxed with about 14 Å of vacuum between its images, keeping its symmetry, and wasn't tested for distortions or unstable vibrations. Its cell is converged to about 0.3% by its stress, with any steps made between relaxations in fixed cells.", "The space group and the ground state are the bulk crystal's, as are the sizes of the errors in the later notes, though their warnings about the method hold for the layer too.", "The remaining notes are on the crystal's structure and ground state.", "A partly filled 5f shell has several states in r²SCAN, and a calculation can end in one that is up to 0.1 eV per atom above the lowest, with another gap and another ranking of the magnetic orders.", "The ground state's moments on uranium are the spins alone, without the orbital moments that spin–orbit coupling brings. The real moments on uranium, and their order, may be quite different, or they may vanish.", "r²SCAN puts the filled 5f levels of uranium too high and the empty ones too low, so the real gap may be much wider than r²SCAN's.", "With spin–orbit coupling a gap in r²SCAN+rVV10 is usually too narrow, so it needn't be nearer the real one than the gap without.", "r²SCAN+rVV10 can choose the wrong magnetic order, or give one to a crystal that really has none."], "caution": "Some of these results are doubtful; see the notes after them.", "values": {"exfoliation_energy_meV_per_Å2": 15.9, "exfoliation_energy_meV_per_atom": 79, "exfoliation_energy_from_a_better_stacking_meV_per_Å2": 16.1, "layer_band_gap_eV": 1.07, "layer_gap_is_direct": null, "layer_least_direct_gap_eV": 1.13, "layer_least_direct_gap_at": "S", "layer_band_gap_hse06_eV": 1.78, "layer_band_gap_with_spin_orbit_eV": 0.88, "layer_ionisation_energy_eV": 6.4, "layer_electron_affinity_eV": 5.32, "layer_magnetic_order": "antiferromagnetic", "layer_thickness_between_outermost_nuclei_Å": 3.14, "layer_strain_when_freed_percent": -0.2, "layer_spacing_in_the_crystal_Å": 6.13, "shortest_contact_between_layers_Å": 3.84}, "structure": {"free_layer": {"layer_group_in_its_standard_setting": "p2/m11", "cell": {"a": 7.122, "b": 8.3, "gamma": 90.0}, "columns": ["element", "x", "y", "height_Å", "moment_within_its_sphere_μB"], "atoms": [["Bi", 0.5, 0.25, 0.0, 0.0], ["Bi", 0.5, 0.75, 0.0, 0.0], ["U", 0.0, 0.0, 0.0, -1.35], ["U", 0.0, 0.5, 0.0, 1.35], ["Se", 0.6888, 0.0, -1.569, 0.07], ["Se", 0.6888, 0.5, -1.569, -0.07], ["Se", 0.1495, 0.25, -1.533, 0.0], ["Se", 0.1495, 0.75, -1.533, 0.0], ["Se", 0.8505, 0.25, 1.533, 0.0], ["Se", 0.8505, 0.75, 1.533, 0.0], ["Se", 0.3112, 0.0, 1.569, 0.07], ["Se", 0.3112, 0.5, 1.569, -0.07]], "relaxed_in": "r²SCAN+rVV10"}, "bulk_crystal": {"cell": {"a": 12.483, "b": 4.157, "c": 7.137, "beta": 101.04}, "sites": [["Bi", "2a", 0, 0, 0], ["U", "2d", 0, 0.5, 0.5], ["Se", "4i", 0.1241, 0, 0.3915], ["Se", "4i", 0.3718, 0, 0.1454]], "relaxed_in": "r²SCAN+rVV10", "starting_structure": "a calculated one from the Alexandria database"}}, "ground_state": {"method": "r²SCAN+rVV10", "program": "dft", "energy_above_hull_meV_per_atom": 45, "magnetic_order": "antiferromagnetic"}, "notes_on_the_results": {"notes": ["By an estimate from runs of rigid layers, the crystal would gain 0.2 meV/Å² by sliding its layers to another stacking.", "The layer's gap comes out indirect, with its valence top at X and its conduction bottom at S, but by under 0.1 eV, too little for the method to settle.", "In HSE06, by the DFT code, at the same positions and without spin–orbit coupling, the layer's gap is 1.78 eV. The crystal's gap in HSE06 is 1.68 eV.", "In the DFT code's r²SCAN+rVV10, the layer's gap is 0.88 eV with spin–orbit coupling and 1.07 eV without. The gaps alone don't show whether it has inverted the bands. The run with the coupling was started with the spins along the layer's normal.", "The cell given is the layer's magnetic one, with 2 times the area of its chemical cell.", "The layer keeps about the crystal's gap, which suggests that its f electrons fill the same orbitals. If they don't, the exfoliation energy may be far off."]}, "run_times": {"this_property": ["r²SCAN+rVV10 single point, 7 runs (12 atoms, 60 k-points, spin-polarised): 9 to 22 s each on 16 vCPUs (AMD EPYC), summing to 1.7 min.", "r²SCAN+rVV10 single point, 2 runs (12 atoms, 12 k-points, spin-polarised, cell with vacuum): 22 to 36 s each on 4 vCPUs (AMD EPYC).", "r²SCAN+rVV10 relaxation in a fixed cell, 4 runs (12 atoms, 12 k-points, spin-polarised, cell with vacuum, 4 steps): 12 to 20 s each on 16 vCPUs (AMD EPYC), summing to 69 s.", "r²SCAN+rVV10 single point with band energies, 7 runs (12 atoms, spin-polarised, cell with vacuum): from 19 s (8 k-points, bands at 12 k-points) to 53 s (12 k-points, bands at 60 k-points) on 16 vCPUs (AMD EPYC), summing to 4.7 min.", "HSE06 single point with band energies, 2 runs (12 atoms, 9 k-points, bands at 5 k-points, spin-polarised, cell with vacuum): 8.8 to 13 min each on 32 vCPUs (AMD EPYC).", "HSE06 single point with band energies, 2 runs (12 atoms, 24 k-points, bands at 3 k-points, spin-polarised): 8.5 to 10 min each on 16 vCPUs (AMD EPYC).", "PBEsol+U single point, 4 runs (12 atoms, spin-polarised): from 12 s (12 k-points) to 2.4 min (4 k-points, cell with vacuum) on 4 vCPUs (AMD EPYC), summing to 3.5 min.", "PBEsol+U search for the lowest filling of the orbitals, 2 runs (12 atoms, spin-polarised, light settings): 47 s (12 k-points) and 6.3 min (4 k-points, cell with vacuum) on 4 vCPUs (AMD EPYC).", "r²SCAN+rVV10+SOC single point with band energies, 2 runs (12 atoms, 8 k-points, cell with vacuum): 57 s (bands at 12 k-points) and 57 s (with a search for the band edges over many further k-points) on 16 vCPUs (AMD EPYC).", "Together these used 20 vCPU-hours."]}}